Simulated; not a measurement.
{"formula": "C7H7LiO4", "space_group": "P2_1/c", "property": "point defect", "of": {"defect": "O vacancy", "site": ["O", "4e", 0.2353, 0.0538, 0.2519]}, "method": {"name": "HSE06 supercell at one k-point, with the atoms held where r²SCAN+rVV10 left them after a search in PBEsol, and corrected for its size", "program": "VASP 6.6.1, with our DFT code for the band gap and the permittivities, and pydefect 0.10.1 for the correction", "known_error": "Seven anion vacancies' levels were 0.5 eV from measured ones on average."}, "notes": ["VASP then ran HSE06 on one of the defect's structures and on the perfect cell, with the atoms held. Those are the states that were stable in r²SCAN or might become so, and the hybrid hasn't tested any other charge. The valence-band top is the perfect cell's highest level, moved by r²SCAN's step from its k-point to the true top, and the gap of 4.3 eV is HSE06's by our DFT code.", "Only the nearest neighbours are listed, so longer bonds may be left out.", "The remaining notes are on the crystal's structure and ground state.", "The gap in r²SCAN+rVV10 is typically 20 to 30% too narrow, by our tests."], "caution": "Some of these results are doubtful; see the notes after them.", "values": {"host_band_gap_eV": 4.26, "stable_charges": [0], "transition_levels": []}, "structure": {"cell": {"a": 12.871, "b": 4.673, "c": 12.708, "beta": 109.86}, "sites": [["Li", "4e", 0.0037, 0.0501, 0.3523], ["H", "4e", 0.0959, -0.0215, 0.8491], ["H", "4e", 0.142, 0.2192, 0.7897], ["H", "4e", 0.1816, 0.6048, 0.7142], ["H", "4e", 0.2864, 0.5833, 0.4201], ["H", "4e", 0.3888, 0.0628, 0.7808], ["H", "4e", 0.4401, 0.2303, 0.4696], ["H", "4e", 0.488, -0.034, 0.6497], ["C", "4e", 0.1549, 0.7183, 0.5386], ["C", "4e", 0.2509, 0.5212, 0.5711], ["C", "4e", 0.2837, 0.118, 0.1757], ["C", "4e", 0.309, 0.0347, 0.9982], ["C", "4e", 0.3673, 0.177, 0.7019], ["C", "4e", 0.3949, 0.2298, 0.0261], ["C", "4e", 0.4224, 0.1235, 0.6274], ["O", "4e", 0.0737, 0.1379, 0.7946], ["O", "4e", 0.1136, 0.7035, 0.938], ["O", "4e", 0.1165, 0.7061, 0.1145], ["O", "4e", 0.2353, 0.0538, 0.2519]], "relaxed_in": "r²SCAN+rVV10", "starting_structure": "a measured one from the Crystallography Open Database"}, "ground_state": {"method": "r²SCAN+rVV10", "program": "our DFT code", "energy_above_hull_meV_per_atom": 133, "magnetic_order": "none"}, "notes_on_the_results": {"notes": ["Charges from +2 to −2 were calculated, in a supercell of 152 atoms whose images lie 9.3 Å apart. There, at one mean-value k-point, away from Γ, VASP relaxed nine defect structures with PBEsol, and then, with r²SCAN+rVV10, the best at each charge that the defect held. A relaxation stops, often at its first step in the second functional, once it is predicted to gain under 4 meV more in the first or 8 meV in the second, and that gain is counted. One that runs out of steps may have up to 50 meV left. The size correction (after Kumagai and Oba) uses a static permittivity of 3.3 to 4.3 by axis. Of three sites it is on the one that is lowest at a charge of 0, by 1.29 and 2.36 eV in PBEsol. Its other charges were started only there, and on another site its levels may differ. Of the four sites that O has, only three were calculated.", "The defect is neutral at every Fermi level, with no level found in the gap. No positive state was found to be stable in the gap. No negative state was found to be stable in the gap.", "Counting from the valence-band top, the study from r²SCAN+rVV10's energies, in the same gap, has no level in the gap.", "At a charge of 0, one H atom nearby moves 1.1 Å, into the empty site, and then has 1 C at 1.09 Å.", "HSE06 often makes so wide a gap too narrow, by a few tenths of an eV or, in the widest, by over 2 eV, so levels may lie further from one edge or both than is given, and one just inside the true gap may be missed."]}, "run_times": {"this_property": ["Our DFT code, r²SCAN single point, 2 runs (76 atoms): 10 s (16 k-points) and 19 s (60 k-points) on 16 vCPUs (AMD EPYC).", "Our DFT code, r²SCAN single point with band energies, 3 runs (76 atoms): from 11 s (16 k-points, bands at 5 k-points) to 23 s (16 k-points, bands at 55 k-points) on 16 vCPUs (AMD EPYC), summing to 52 s.", "Our DFT code, HSE06 single point (76 atoms, 12 k-points): 2.0 min on 32 vCPUs (AMD EPYC).", "Our DFT code, r²SCAN DFPT Γ-point phonons, permittivity and Born charges with their ground state (76 atoms, 16 k-points, further k-points of its own for the field's response): 4.2 min on 16 vCPUs (AMD EPYC).", "pydefect, finite-size charge corrections, 6 runs: 3 to 11 s each on 4 vCPUs, summing to 26 s.", "Its runs, timed or not, include those on the perfect crystal, and the semilocal search for the defect's structures."]}}